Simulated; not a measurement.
{"series": "the passivants of one O vacancy (at O211, a vacancy of O) in a stack of amorphous HfO₂ on amorphous SiO₂ (model 2), by the passivant", "what_changes": "the passivant", "about": "These values are gathered from the members' own records, and the series may have further members that aren't given here. A pair of members is compared in the methods that have both. The methods disagree on it if two put it in opposite orders, each by more than any stated margin, and it's otherwise too close to tell if one is within that margin. Signs are counted likewise. A percentage is null where the mean size is within the margin. Agreement between methods doesn't show that they're right.", "quantities": [{"quantity": "the binding energy against the free atoms or radicals, in eV, with the Fermi level at mid-gap in amorphous HfO₂", "methods_and_checks": ["Plane-wave PAW DFT, with waves that fade out about a cutoff of 510 eV and end at 561, the one k-point (¼, ¼, ¼) and 0.01 eV of Gaussian smearing. The meta-GGA r²SCAN and the screened hybrid HSE06 each relaxed all the atoms, at a fixed lattice. The learned potential PET-MAD proposed the forms. Each defect is in its lowest held charge, and a group such as OH is whole unless a note says otherwise. A layer's band edges are calculated apart, in the same functional on a k-mesh, and lined up by the potential at its inner atoms. They are the bulk material's, and lack a thin layer's confinement, though a monolayer's are those of the lone sheet. A crystal's have r²SCAN's shift from spin–orbit coupling, which nothing else has, and a glass's lie in the tails of its bands. Against 10 measured activation energies of H₂'s reaction with dangling bonds and of the H's loss, with zero-point terms, HSE06 was 0.35 eV off on average (16% of their size). That missed our marks, but beat predicting no change between like cases. The others' mean misses were: HISS 0.36 eV (17%), r²SCAN 0.39 eV (18%). At the Si and Ge of a channel, its barriers counted from H₂ in the gas were on average 0.33 eV too low (21%), and its energies to free an H atom 0.48 eV too high (18%). Some of the measured barriers count from H₂ dissolved in the oxide, which could move that first error by 0.1 eV (6%) either way. Those are all in Si, SiGe, SiC or SiO₂, and no other material's, passivant's or step's energy was checked. r²SCAN's anharmonic X–H stretches were on average 2.6% from 12 measured ones, some of them on free surfaces. That failed our check, as it did no better between like cases than predicting no change. Against 10 measured levels of dangling bonds at Si and SiC under SiO₂, HSE06 was 0.58 eV off on average (28% of the gap). That failed our check, as it did no better between like cases than predicting no change. On Si its +1/0 levels were on average 0.31 eV too low (28%), and its 0/−1 levels 0.13 eV too high (12%). On SiC those of a C adatom over a second-layer C, which may not be the measured centre, were 2.01 eV too high (62%). Against 46 measured levels of main-group defects in bulk crystals, placed in the middle of such stacks' channels, HSE06 gave a value for 43, and was 0.13 eV off on average (7% of the gap). That missed our marks, but beat predicting no change between like cases. Against 24 measured levels of transition metals placed likewise, HSE06 was 0.18 eV off on average (13% of the gap). That passed our check. Against 9 measured levels in insulators, which are less surely assigned, HSE06 gave a value for 7, and was 0.54 eV off on average (8% of the insulator's calculated gap), mostly too low. That missed our marks, but beat predicting no change between like cases. Against 36 measured valence offsets at insulators, HSE06 was 0.73 eV off on average (36% of their size), mostly too low. That missed our marks, but beat predicting no change between like cases. HSE06's isotropic hyperfine couplings were a median of 22% from 9 measured ones. That missed our marks, but beat predicting no change between like cases. For amorphous HfO₂ on amorphous SiO₂ (model 2), the HSE06 barrier for holes from amorphous HfO₂ into amorphous SiO₂, as a mean over its interfaces, is 0.30 eV (30%) under the median of 2 laboratories' measurements."], "members": [{"member": "2 F", "note": "At mid-gap HSE06 has the charge +2 when bare, and 0 with the passivant.", "HSE06": 9.48, "HISS": 9.51, "r²SCAN": 10.63}, {"member": "2 H", "note": "At mid-gap HSE06 has the charge +2 when bare, and +2 with the passivant. In HSE06's charge +4 the passivant has left the vacancy's neighbours, and bonds only to O168 and O164. That charge's energies and levels are those of the open vacancy with the passivant beside it. In HSE06's charge +3 the passivant has left the vacancy's neighbours, and bonds only to O168 and O164. That charge's energies and levels are those of the open vacancy with the passivant beside it. With the passivant: In HSE06 these atoms have left their sites in the clean stack, by up to 1.6 Å: in charge +4 and +3, Si146 and O190; in charge +2, Si146. The energies and levels of such a charge include that rearrangement. With the passivant: In charge +2 the atoms ended in different forms in HSE06 and r²SCAN, so part of their difference is one of structure. With the passivant: In HSE06's charge +4 and +3 the stack has rebonded well beyond the defect, and an atom over 5 Å away has moved by over 1 Å. Its energy and levels include that rearrangement. With the passivant: In HSE06 the far atoms' potential fits the model of charge +4 and +3 poorly, so its correction is less sure.", "HSE06": 4.71, "HISS": 4.97, "r²SCAN": 4.72}, {"member": "F", "note": "At mid-gap HSE06 has the charge +2 when bare, and +1 with the passivant.", "HSE06": 5.15, "HISS": 5.22, "r²SCAN": 5.74}, {"member": "H", "note": "At mid-gap HSE06 has the charge +2 when bare, and +1 with the passivant. In HSE06's charge +3 the passivant has left the vacancy's neighbours, and bonds only to O168. That charge's energies and levels are those of the open vacancy with the passivant beside it. With the passivant: In HSE06 the far atoms' potential fits the model of charge +3 poorly, so its correction is less sure.", "HSE06": 2.37, "HISS": 2.48, "r²SCAN": 2.79}, {"member": "N", "note": "At mid-gap HSE06 has the charge +2 when bare, and −1 with the passivant. In HSE06's charge +5 the passivant has left the vacancy's neighbours, and bonds only to O169. The vacancy has itself moved or spread, so that charge's energies and levels include a rearrangement, which the bare defect's may lack. In HSE06's charge +4 the passivant has left the vacancy's neighbours, and bonds only to O169. The vacancy has itself moved or spread, so that charge's energies and levels include a rearrangement, which the bare defect's may lack. With the passivant: In r²SCAN charge +3 lies 0.57 eV lower, by its relaxation alone, once the defect has moved to a site nearby, which isn't counted here. With the passivant: In HSE06 these atoms have left their sites in the clean stack, by up to 2.1 Å: in charge +5 and +4, O168 and O185. The energies and levels of such a charge include that rearrangement. ", "HSE06": 4.28, "HISS": 3.72, "r²SCAN": 5.15}], "agreement": {"margin": 0.05, "all methods": {"on_each_member's_sign": {"agree": 5, "disagree": 0}, "on_each_pair's_order": {"agree": 9, "disagree": 1}}, "HISS against HSE06": {"on_each_member's_sign": {"agree": 5, "disagree": 0}, "on_each_pair's_order": {"agree": 10, "disagree": 0}, "mean_difference": -0.018, "mean_absolute_difference_as_percent_of_the_mean_size": 4.0, "mean_absolute_difference_in_changes_between_members_as_percent_of_their_mean_size": 11.4}, "r²SCAN against HSE06": {"on_each_member's_sign": {"agree": 5, "disagree": 0}, "on_each_pair's_order": {"agree": 9, "disagree": 1}, "mean_difference": 0.608, "mean_absolute_difference_as_percent_of_the_mean_size": 11.7, "mean_absolute_difference_in_changes_between_members_as_percent_of_their_mean_size": 18.1}}}, {"quantity": "the energy that passivation takes up, in eV, with atoms exchanged with their elements and the Fermi level at mid-gap in amorphous HfO₂"}, {"quantity": "the level +4/+3 with the passivant, in eV over the valence edge of amorphous HfO₂", "methods_and_checks": ["Plane-wave PAW DFT, with waves that fade out about a cutoff of 510 eV and end at 561, the one k-point (¼, ¼, ¼) and 0.01 eV of Gaussian smearing. The meta-GGA r²SCAN and the screened hybrid HSE06 each relaxed all the atoms, at a fixed lattice. The learned potential PET-MAD proposed the forms. Each defect is in its lowest held charge, and a group such as OH is whole unless a note says otherwise. A layer's band edges are calculated apart, in the same functional on a k-mesh, and lined up by the potential at its inner atoms. They are the bulk material's, and lack a thin layer's confinement, though a monolayer's are those of the lone sheet. A crystal's have r²SCAN's shift from spin–orbit coupling, which nothing else has, and a glass's lie in the tails of its bands. Against 10 measured activation energies of H₂'s reaction with dangling bonds and of the H's loss, with zero-point terms, HSE06 was 0.35 eV off on average (16% of their size). That missed our marks, but beat predicting no change between like cases. The others' mean misses were: HISS 0.36 eV (17%), r²SCAN 0.39 eV (18%). At the Si and Ge of a channel, its barriers counted from H₂ in the gas were on average 0.33 eV too low (21%), and its energies to free an H atom 0.48 eV too high (18%). Some of the measured barriers count from H₂ dissolved in the oxide, which could move that first error by 0.1 eV (6%) either way. Those are all in Si, SiGe, SiC or SiO₂, and no other material's, passivant's or step's energy was checked. r²SCAN's anharmonic X–H stretches were on average 2.6% from 12 measured ones, some of them on free surfaces. That failed our check, as it did no better between like cases than predicting no change. Against 10 measured levels of dangling bonds at Si and SiC under SiO₂, HSE06 was 0.58 eV off on average (28% of the gap). That failed our check, as it did no better between like cases than predicting no change. On Si its +1/0 levels were on average 0.31 eV too low (28%), and its 0/−1 levels 0.13 eV too high (12%). On SiC those of a C adatom over a second-layer C, which may not be the measured centre, were 2.01 eV too high (62%). Against 46 measured levels of main-group defects in bulk crystals, placed in the middle of such stacks' channels, HSE06 gave a value for 43, and was 0.13 eV off on average (7% of the gap). That missed our marks, but beat predicting no change between like cases. Against 24 measured levels of transition metals placed likewise, HSE06 was 0.18 eV off on average (13% of the gap). That passed our check. Against 9 measured levels in insulators, which are less surely assigned, HSE06 gave a value for 7, and was 0.54 eV off on average (8% of the insulator's calculated gap), mostly too low. That missed our marks, but beat predicting no change between like cases. Against 36 measured valence offsets at insulators, HSE06 was 0.73 eV off on average (36% of their size), mostly too low. That missed our marks, but beat predicting no change between like cases. HSE06's isotropic hyperfine couplings were a median of 22% from 9 measured ones. That missed our marks, but beat predicting no change between like cases. For amorphous HfO₂ on amorphous SiO₂ (model 2), the HSE06 barrier for holes from amorphous HfO₂ into amorphous SiO₂, as a mean over its interfaces, is 0.30 eV (30%) under the median of 2 laboratories' measurements."], "members": [{"member": "2 H", "note": "In HSE06 these two charges are never the lowest together. In HSE06's charge +4 the passivant has left the vacancy's neighbours, and bonds only to O168 and O164. That charge's energies and levels are those of the open vacancy with the passivant beside it. In HSE06's charge +3 the passivant has left the vacancy's neighbours, and bonds only to O168 and O164. That charge's energies and levels are those of the open vacancy with the passivant beside it. With the passivant: In HSE06 these atoms have left their sites in the clean stack, by up to 1.6 Å: in charge +4 and +3, Si146 and O190; in charge +2, Si146. The energies and levels of such a charge include that rearrangement. With the passivant: In charge +2 the atoms ended in different forms in HSE06 and r²SCAN, so part of their difference is one of structure. With the passivant: In HSE06's charge +4 and +3 the stack has rebonded well beyond the defect, and an atom over 5 Å away has moved by over 1 Å. Its energy and levels include that rearrangement. With the passivant: In HSE06 the far atoms' potential fits the model of charge +4 and +3 poorly, so its correction is less sure.", "HSE06": 4.41, "HISS": 4.96, "TASK": 4.3, "r²SCAN": 3.6}, {"member": "N", "note": "In HSE06 these two charges are never the lowest together. In HSE06's charge +5 the passivant has left the vacancy's neighbours, and bonds only to O169. The vacancy has itself moved or spread, so that charge's energies and levels include a rearrangement, which the bare defect's may lack. In HSE06's charge +4 the passivant has left the vacancy's neighbours, and bonds only to O169. The vacancy has itself moved or spread, so that charge's energies and levels include a rearrangement, which the bare defect's may lack. With the passivant: In r²SCAN charge +3 lies 0.57 eV lower, by its relaxation alone, once the defect has moved to a site nearby, which isn't counted here. With the passivant: In HSE06 these atoms have left their sites in the clean stack, by up to 2.1 Å: in charge +5 and +4, O168 and O185. The energies and levels of such a charge include that rearrangement. ", "HSE06": 1.55, "HISS": 1.88, "TASK": 1.55, "r²SCAN": 1.01}], "agreement": {"margin": 0.05, "HISS against HSE06": {"on_each_member's_sign": {"agree": 2, "disagree": 0}, "on_each_pair's_order": {"agree": 1, "disagree": 0}, "mean_difference": 0.44, "mean_absolute_difference_as_percent_of_the_mean_size": 14.8, "mean_absolute_difference_in_changes_between_members_as_percent_of_their_mean_size": 7.7}, "TASK against HSE06": {"on_each_member's_sign": {"agree": 2, "disagree": 0}, "on_each_pair's_order": {"agree": 1, "disagree": 0}, "mean_difference": -0.055, "mean_absolute_difference_as_percent_of_the_mean_size": 1.8, "mean_absolute_difference_in_changes_between_members_as_percent_of_their_mean_size": 3.8}, "r²SCAN against HSE06": {"on_each_member's_sign": {"agree": 2, "disagree": 0}, "on_each_pair's_order": {"agree": 1, "disagree": 0}, "mean_difference": -0.675, "mean_absolute_difference_as_percent_of_the_mean_size": 22.7, "mean_absolute_difference_in_changes_between_members_as_percent_of_their_mean_size": 9.4}}}, {"quantity": "the level +3/+2 with the passivant, in eV over the valence edge of amorphous HfO₂", "methods_and_checks": ["Plane-wave PAW DFT, with waves that fade out about a cutoff of 510 eV and end at 561, the one k-point (¼, ¼, ¼) and 0.01 eV of Gaussian smearing. The meta-GGA r²SCAN and the screened hybrid HSE06 each relaxed all the atoms, at a fixed lattice. The learned potential PET-MAD proposed the forms. Each defect is in its lowest held charge, and a group such as OH is whole unless a note says otherwise. A layer's band edges are calculated apart, in the same functional on a k-mesh, and lined up by the potential at its inner atoms. They are the bulk material's, and lack a thin layer's confinement, though a monolayer's are those of the lone sheet. A crystal's have r²SCAN's shift from spin–orbit coupling, which nothing else has, and a glass's lie in the tails of its bands. Against 10 measured activation energies of H₂'s reaction with dangling bonds and of the H's loss, with zero-point terms, HSE06 was 0.35 eV off on average (16% of their size). That missed our marks, but beat predicting no change between like cases. The others' mean misses were: HISS 0.36 eV (17%), r²SCAN 0.39 eV (18%). At the Si and Ge of a channel, its barriers counted from H₂ in the gas were on average 0.33 eV too low (21%), and its energies to free an H atom 0.48 eV too high (18%). Some of the measured barriers count from H₂ dissolved in the oxide, which could move that first error by 0.1 eV (6%) either way. Those are all in Si, SiGe, SiC or SiO₂, and no other material's, passivant's or step's energy was checked. r²SCAN's anharmonic X–H stretches were on average 2.6% from 12 measured ones, some of them on free surfaces. That failed our check, as it did no better between like cases than predicting no change. Against 10 measured levels of dangling bonds at Si and SiC under SiO₂, HSE06 was 0.58 eV off on average (28% of the gap). That failed our check, as it did no better between like cases than predicting no change. On Si its +1/0 levels were on average 0.31 eV too low (28%), and its 0/−1 levels 0.13 eV too high (12%). On SiC those of a C adatom over a second-layer C, which may not be the measured centre, were 2.01 eV too high (62%). Against 46 measured levels of main-group defects in bulk crystals, placed in the middle of such stacks' channels, HSE06 gave a value for 43, and was 0.13 eV off on average (7% of the gap). That missed our marks, but beat predicting no change between like cases. Against 24 measured levels of transition metals placed likewise, HSE06 was 0.18 eV off on average (13% of the gap). That passed our check. Against 9 measured levels in insulators, which are less surely assigned, HSE06 gave a value for 7, and was 0.54 eV off on average (8% of the insulator's calculated gap), mostly too low. That missed our marks, but beat predicting no change between like cases. Against 36 measured valence offsets at insulators, HSE06 was 0.73 eV off on average (36% of their size), mostly too low. That missed our marks, but beat predicting no change between like cases. HSE06's isotropic hyperfine couplings were a median of 22% from 9 measured ones. That missed our marks, but beat predicting no change between like cases. For amorphous HfO₂ on amorphous SiO₂ (model 2), the HSE06 barrier for holes from amorphous HfO₂ into amorphous SiO₂, as a mean over its interfaces, is 0.30 eV (30%) under the median of 2 laboratories' measurements."], "members": [{"member": "2 H", "note": "In HSE06 these two charges are never the lowest together. In HSE06's charge +4 the passivant has left the vacancy's neighbours, and bonds only to O168 and O164. That charge's energies and levels are those of the open vacancy with the passivant beside it. In HSE06's charge +3 the passivant has left the vacancy's neighbours, and bonds only to O168 and O164. That charge's energies and levels are those of the open vacancy with the passivant beside it. With the passivant: In HSE06 these atoms have left their sites in the clean stack, by up to 1.6 Å: in charge +4 and +3, Si146 and O190; in charge +2, Si146. The energies and levels of such a charge include that rearrangement. With the passivant: In charge +2 the atoms ended in different forms in HSE06 and r²SCAN, so part of their difference is one of structure. With the passivant: In HSE06's charge +4 and +3 the stack has rebonded well beyond the defect, and an atom over 5 Å away has moved by over 1 Å. Its energy and levels include that rearrangement. With the passivant: In HSE06 the far atoms' potential fits the model of charge +4 and +3 poorly, so its correction is less sure.", "HSE06": 1.12, "HISS": 1.59, "TASK": 0.52, "r²SCAN": 0.36}, {"member": "N", "note": "In HSE06 these two charges are never the lowest together. In HSE06's charge +5 the passivant has left the vacancy's neighbours, and bonds only to O169. The vacancy has itself moved or spread, so that charge's energies and levels include a rearrangement, which the bare defect's may lack. In HSE06's charge +4 the passivant has left the vacancy's neighbours, and bonds only to O169. The vacancy has itself moved or spread, so that charge's energies and levels include a rearrangement, which the bare defect's may lack. With the passivant: In r²SCAN charge +3 lies 0.57 eV lower, by its relaxation alone, once the defect has moved to a site nearby, which isn't counted here. With the passivant: In HSE06 these atoms have left their sites in the clean stack, by up to 2.1 Å: in charge +5 and +4, O168 and O185. The energies and levels of such a charge include that rearrangement. ", "HSE06": 1.14, "HISS": 1.5, "TASK": 0.54, "r²SCAN": 0.17}], "agreement": {"margin": 0.05, "HISS against HSE06": {"on_each_member's_sign": {"agree": 2, "disagree": 0}, "on_each_pair's_order": {"agree": 0, "disagree": 0, "too_close_to_tell": 1}, "mean_difference": 0.415, "mean_absolute_difference_as_percent_of_the_mean_size": 36.7, "mean_absolute_difference_in_changes_between_members_as_percent_of_their_mean_size": null}, "TASK against HSE06": {"on_each_member's_sign": {"agree": 2, "disagree": 0}, "on_each_pair's_order": {"agree": 0, "disagree": 0, "too_close_to_tell": 1}, "mean_difference": -0.6, "mean_absolute_difference_as_percent_of_the_mean_size": 53.1, "mean_absolute_difference_in_changes_between_members_as_percent_of_their_mean_size": null}, "r²SCAN against HSE06": {"on_each_member's_sign": {"agree": 2, "disagree": 0}, "on_each_pair's_order": {"agree": 0, "disagree": 0, "too_close_to_tell": 1}, "mean_difference": -0.865, "mean_absolute_difference_as_percent_of_the_mean_size": 76.5, "mean_absolute_difference_in_changes_between_members_as_percent_of_their_mean_size": null}}}, {"quantity": "the level +2/+1 with the passivant, in eV over the valence edge of amorphous HfO₂", "methods_and_checks": ["Plane-wave PAW DFT, with waves that fade out about a cutoff of 510 eV and end at 561, the one k-point (¼, ¼, ¼) and 0.01 eV of Gaussian smearing. The meta-GGA r²SCAN and the screened hybrid HSE06 each relaxed all the atoms, at a fixed lattice. The learned potential PET-MAD proposed the forms. Each defect is in its lowest held charge, and a group such as OH is whole unless a note says otherwise. A layer's band edges are calculated apart, in the same functional on a k-mesh, and lined up by the potential at its inner atoms. They are the bulk material's, and lack a thin layer's confinement, though a monolayer's are those of the lone sheet. A crystal's have r²SCAN's shift from spin–orbit coupling, which nothing else has, and a glass's lie in the tails of its bands. Against 10 measured activation energies of H₂'s reaction with dangling bonds and of the H's loss, with zero-point terms, HSE06 was 0.35 eV off on average (16% of their size). That missed our marks, but beat predicting no change between like cases. The others' mean misses were: HISS 0.36 eV (17%), r²SCAN 0.39 eV (18%). At the Si and Ge of a channel, its barriers counted from H₂ in the gas were on average 0.33 eV too low (21%), and its energies to free an H atom 0.48 eV too high (18%). Some of the measured barriers count from H₂ dissolved in the oxide, which could move that first error by 0.1 eV (6%) either way. Those are all in Si, SiGe, SiC or SiO₂, and no other material's, passivant's or step's energy was checked. r²SCAN's anharmonic X–H stretches were on average 2.6% from 12 measured ones, some of them on free surfaces. That failed our check, as it did no better between like cases than predicting no change. Against 10 measured levels of dangling bonds at Si and SiC under SiO₂, HSE06 was 0.58 eV off on average (28% of the gap). That failed our check, as it did no better between like cases than predicting no change. On Si its +1/0 levels were on average 0.31 eV too low (28%), and its 0/−1 levels 0.13 eV too high (12%). On SiC those of a C adatom over a second-layer C, which may not be the measured centre, were 2.01 eV too high (62%). Against 46 measured levels of main-group defects in bulk crystals, placed in the middle of such stacks' channels, HSE06 gave a value for 43, and was 0.13 eV off on average (7% of the gap). That missed our marks, but beat predicting no change between like cases. Against 24 measured levels of transition metals placed likewise, HSE06 was 0.18 eV off on average (13% of the gap). That passed our check. Against 9 measured levels in insulators, which are less surely assigned, HSE06 gave a value for 7, and was 0.54 eV off on average (8% of the insulator's calculated gap), mostly too low. That missed our marks, but beat predicting no change between like cases. Against 36 measured valence offsets at insulators, HSE06 was 0.73 eV off on average (36% of their size), mostly too low. That missed our marks, but beat predicting no change between like cases. HSE06's isotropic hyperfine couplings were a median of 22% from 9 measured ones. That missed our marks, but beat predicting no change between like cases. For amorphous HfO₂ on amorphous SiO₂ (model 2), the HSE06 barrier for holes from amorphous HfO₂ into amorphous SiO₂, as a mean over its interfaces, is 0.30 eV (30%) under the median of 2 laboratories' measurements."], "members": [{"member": "2 H", "note": "In HSE06 these two charges are never the lowest together. In HSE06's charge +4 the passivant has left the vacancy's neighbours, and bonds only to O168 and O164. That charge's energies and levels are those of the open vacancy with the passivant beside it. In HSE06's charge +3 the passivant has left the vacancy's neighbours, and bonds only to O168 and O164. That charge's energies and levels are those of the open vacancy with the passivant beside it. With the passivant: In HSE06 these atoms have left their sites in the clean stack, by up to 1.6 Å: in charge +4 and +3, Si146 and O190; in charge +2, Si146. The energies and levels of such a charge include that rearrangement. With the passivant: In charge +2 the atoms ended in different forms in HSE06 and r²SCAN, so part of their difference is one of structure. With the passivant: In HSE06's charge +4 and +3 the stack has rebonded well beyond the defect, and an atom over 5 Å away has moved by over 1 Å. Its energy and levels include that rearrangement. With the passivant: In HSE06 the far atoms' potential fits the model of charge +4 and +3 poorly, so its correction is less sure.", "HSE06": 4.76, "HISS": 5.34, "TASK": 4.63, "r²SCAN": 3.71}, {"member": "N", "note": "In HSE06 these two charges are never the lowest together. In HSE06's charge +5 the passivant has left the vacancy's neighbours, and bonds only to O169. The vacancy has itself moved or spread, so that charge's energies and levels include a rearrangement, which the bare defect's may lack. In HSE06's charge +4 the passivant has left the vacancy's neighbours, and bonds only to O169. The vacancy has itself moved or spread, so that charge's energies and levels include a rearrangement, which the bare defect's may lack. With the passivant: In r²SCAN charge +3 lies 0.57 eV lower, by its relaxation alone, once the defect has moved to a site nearby, which isn't counted here. With the passivant: In HSE06 these atoms have left their sites in the clean stack, by up to 2.1 Å: in charge +5 and +4, O168 and O185. The energies and levels of such a charge include that rearrangement. ", "HSE06": 1.16, "HISS": 1.67, "TASK": 0.55, "r²SCAN": 0.35}], "agreement": {"margin": 0.05, "HISS against HSE06": {"on_each_member's_sign": {"agree": 2, "disagree": 0}, "on_each_pair's_order": {"agree": 1, "disagree": 0}, "mean_difference": 0.545, "mean_absolute_difference_as_percent_of_the_mean_size": 18.4, "mean_absolute_difference_in_changes_between_members_as_percent_of_their_mean_size": 1.9}, "TASK against HSE06": {"on_each_member's_sign": {"agree": 2, "disagree": 0}, "on_each_pair's_order": {"agree": 1, "disagree": 0}, "mean_difference": -0.37, "mean_absolute_difference_as_percent_of_the_mean_size": 12.5, "mean_absolute_difference_in_changes_between_members_as_percent_of_their_mean_size": 13.3}, "r²SCAN against HSE06": {"on_each_member's_sign": {"agree": 2, "disagree": 0}, "on_each_pair's_order": {"agree": 1, "disagree": 0}, "mean_difference": -0.93, "mean_absolute_difference_as_percent_of_the_mean_size": 31.4, "mean_absolute_difference_in_changes_between_members_as_percent_of_their_mean_size": 6.7}}}, {"quantity": "the level +1/0 with the passivant, in eV over the valence edge of amorphous HfO₂", "methods_and_checks": ["Plane-wave PAW DFT, with waves that fade out about a cutoff of 510 eV and end at 561, the one k-point (¼, ¼, ¼) and 0.01 eV of Gaussian smearing. The meta-GGA r²SCAN and the screened hybrid HSE06 each relaxed all the atoms, at a fixed lattice. The learned potential PET-MAD proposed the forms. Each defect is in its lowest held charge, and a group such as OH is whole unless a note says otherwise. A layer's band edges are calculated apart, in the same functional on a k-mesh, and lined up by the potential at its inner atoms. They are the bulk material's, and lack a thin layer's confinement, though a monolayer's are those of the lone sheet. A crystal's have r²SCAN's shift from spin–orbit coupling, which nothing else has, and a glass's lie in the tails of its bands. Against 10 measured activation energies of H₂'s reaction with dangling bonds and of the H's loss, with zero-point terms, HSE06 was 0.35 eV off on average (16% of their size). That missed our marks, but beat predicting no change between like cases. The others' mean misses were: HISS 0.36 eV (17%), r²SCAN 0.39 eV (18%). At the Si and Ge of a channel, its barriers counted from H₂ in the gas were on average 0.33 eV too low (21%), and its energies to free an H atom 0.48 eV too high (18%). Some of the measured barriers count from H₂ dissolved in the oxide, which could move that first error by 0.1 eV (6%) either way. Those are all in Si, SiGe, SiC or SiO₂, and no other material's, passivant's or step's energy was checked. r²SCAN's anharmonic X–H stretches were on average 2.6% from 12 measured ones, some of them on free surfaces. That failed our check, as it did no better between like cases than predicting no change. Against 10 measured levels of dangling bonds at Si and SiC under SiO₂, HSE06 was 0.58 eV off on average (28% of the gap). That failed our check, as it did no better between like cases than predicting no change. On Si its +1/0 levels were on average 0.31 eV too low (28%), and its 0/−1 levels 0.13 eV too high (12%). On SiC those of a C adatom over a second-layer C, which may not be the measured centre, were 2.01 eV too high (62%). Against 46 measured levels of main-group defects in bulk crystals, placed in the middle of such stacks' channels, HSE06 gave a value for 43, and was 0.13 eV off on average (7% of the gap). That missed our marks, but beat predicting no change between like cases. Against 24 measured levels of transition metals placed likewise, HSE06 was 0.18 eV off on average (13% of the gap). That passed our check. Against 9 measured levels in insulators, which are less surely assigned, HSE06 gave a value for 7, and was 0.54 eV off on average (8% of the insulator's calculated gap), mostly too low. That missed our marks, but beat predicting no change between like cases. Against 36 measured valence offsets at insulators, HSE06 was 0.73 eV off on average (36% of their size), mostly too low. That missed our marks, but beat predicting no change between like cases. HSE06's isotropic hyperfine couplings were a median of 22% from 9 measured ones. That missed our marks, but beat predicting no change between like cases. For amorphous HfO₂ on amorphous SiO₂ (model 2), the HSE06 barrier for holes from amorphous HfO₂ into amorphous SiO₂, as a mean over its interfaces, is 0.30 eV (30%) under the median of 2 laboratories' measurements."], "members": [{"member": "2 H", "note": "In HSE06 these two charges are never the lowest together. In HSE06's charge +4 the passivant has left the vacancy's neighbours, and bonds only to O168 and O164. That charge's energies and levels are those of the open vacancy with the passivant beside it. In HSE06's charge +3 the passivant has left the vacancy's neighbours, and bonds only to O168 and O164. That charge's energies and levels are those of the open vacancy with the passivant beside it. With the passivant: In HSE06 these atoms have left their sites in the clean stack, by up to 1.6 Å: in charge +4 and +3, Si146 and O190; in charge +2, Si146. The energies and levels of such a charge include that rearrangement. With the passivant: In charge +2 the atoms ended in different forms in HSE06 and r²SCAN, so part of their difference is one of structure. With the passivant: In HSE06's charge +4 and +3 the stack has rebonded well beyond the defect, and an atom over 5 Å away has moved by over 1 Å. Its energy and levels include that rearrangement. With the passivant: In HSE06 the far atoms' potential fits the model of charge +4 and +3 poorly, so its correction is less sure.", "HSE06": 1.77, "HISS": 2.3, "TASK": 0.88, "r²SCAN": 0.94}, {"member": "H", "note": "In HSE06 these two charges are never the lowest together. In HSE06's charge +3 the passivant has left the vacancy's neighbours, and bonds only to O168. That charge's energies and levels are those of the open vacancy with the passivant beside it. With the passivant: In HSE06 the far atoms' potential fits the model of charge +3 poorly, so its correction is less sure.", "HSE06": 4.9, "HISS": 5.59, "TASK": 4.59, "r²SCAN": 4.01}, {"member": "N", "note": "In HSE06's charge +5 the passivant has left the vacancy's neighbours, and bonds only to O169. The vacancy has itself moved or spread, so that charge's energies and levels include a rearrangement, which the bare defect's may lack. In HSE06's charge +4 the passivant has left the vacancy's neighbours, and bonds only to O169. The vacancy has itself moved or spread, so that charge's energies and levels include a rearrangement, which the bare defect's may lack. With the passivant: In r²SCAN charge +3 lies 0.57 eV lower, by its relaxation alone, once the defect has moved to a site nearby, which isn't counted here. With the passivant: In HSE06 these atoms have left their sites in the clean stack, by up to 2.1 Å: in charge +5 and +4, O168 and O185. The energies and levels of such a charge include that rearrangement. ", "HSE06": 2.32, "HISS": 2.77, "TASK": 1.35, "r²SCAN": 1.34}], "agreement": {"margin": 0.05, "HISS against HSE06": {"on_each_member's_sign": {"agree": 3, "disagree": 0}, "on_each_pair's_order": {"agree": 3, "disagree": 0}, "mean_difference": 0.557, "mean_absolute_difference_as_percent_of_the_mean_size": 18.6, "mean_absolute_difference_in_changes_between_members_as_percent_of_their_mean_size": 7.7}, "TASK against HSE06": {"on_each_member's_sign": {"agree": 3, "disagree": 0}, "on_each_pair's_order": {"agree": 3, "disagree": 0}, "mean_difference": -0.723, "mean_absolute_difference_as_percent_of_the_mean_size": 24.1, "mean_absolute_difference_in_changes_between_members_as_percent_of_their_mean_size": 21.1}, "r²SCAN against HSE06": {"on_each_member's_sign": {"agree": 3, "disagree": 0}, "on_each_pair's_order": {"agree": 3, "disagree": 0}, "mean_difference": -0.9, "mean_absolute_difference_as_percent_of_the_mean_size": 30.0, "mean_absolute_difference_in_changes_between_members_as_percent_of_their_mean_size": 4.8}}}, {"quantity": "the level 0/−1 with the passivant, in eV over the valence edge of amorphous HfO₂", "methods_and_checks": ["Plane-wave PAW DFT, with waves that fade out about a cutoff of 510 eV and end at 561, the one k-point (¼, ¼, ¼) and 0.01 eV of Gaussian smearing. The meta-GGA r²SCAN and the screened hybrid HSE06 each relaxed all the atoms, at a fixed lattice. The learned potential PET-MAD proposed the forms. Each defect is in its lowest held charge, and a group such as OH is whole unless a note says otherwise. A layer's band edges are calculated apart, in the same functional on a k-mesh, and lined up by the potential at its inner atoms. They are the bulk material's, and lack a thin layer's confinement, though a monolayer's are those of the lone sheet. A crystal's have r²SCAN's shift from spin–orbit coupling, which nothing else has, and a glass's lie in the tails of its bands. Against 10 measured activation energies of H₂'s reaction with dangling bonds and of the H's loss, with zero-point terms, HSE06 was 0.35 eV off on average (16% of their size). That missed our marks, but beat predicting no change between like cases. The others' mean misses were: HISS 0.36 eV (17%), r²SCAN 0.39 eV (18%). At the Si and Ge of a channel, its barriers counted from H₂ in the gas were on average 0.33 eV too low (21%), and its energies to free an H atom 0.48 eV too high (18%). Some of the measured barriers count from H₂ dissolved in the oxide, which could move that first error by 0.1 eV (6%) either way. Those are all in Si, SiGe, SiC or SiO₂, and no other material's, passivant's or step's energy was checked. r²SCAN's anharmonic X–H stretches were on average 2.6% from 12 measured ones, some of them on free surfaces. That failed our check, as it did no better between like cases than predicting no change. Against 10 measured levels of dangling bonds at Si and SiC under SiO₂, HSE06 was 0.58 eV off on average (28% of the gap). That failed our check, as it did no better between like cases than predicting no change. On Si its +1/0 levels were on average 0.31 eV too low (28%), and its 0/−1 levels 0.13 eV too high (12%). On SiC those of a C adatom over a second-layer C, which may not be the measured centre, were 2.01 eV too high (62%). Against 46 measured levels of main-group defects in bulk crystals, placed in the middle of such stacks' channels, HSE06 gave a value for 43, and was 0.13 eV off on average (7% of the gap). That missed our marks, but beat predicting no change between like cases. Against 24 measured levels of transition metals placed likewise, HSE06 was 0.18 eV off on average (13% of the gap). That passed our check. Against 9 measured levels in insulators, which are less surely assigned, HSE06 gave a value for 7, and was 0.54 eV off on average (8% of the insulator's calculated gap), mostly too low. That missed our marks, but beat predicting no change between like cases. Against 36 measured valence offsets at insulators, HSE06 was 0.73 eV off on average (36% of their size), mostly too low. That missed our marks, but beat predicting no change between like cases. HSE06's isotropic hyperfine couplings were a median of 22% from 9 measured ones. That missed our marks, but beat predicting no change between like cases. For amorphous HfO₂ on amorphous SiO₂ (model 2), the HSE06 barrier for holes from amorphous HfO₂ into amorphous SiO₂, as a mean over its interfaces, is 0.30 eV (30%) under the median of 2 laboratories' measurements."], "members": [{"member": "H", "note": "In HSE06 these two charges are never the lowest together. In HSE06's charge +3 the passivant has left the vacancy's neighbours, and bonds only to O168. That charge's energies and levels are those of the open vacancy with the passivant beside it. With the passivant: In HSE06 the far atoms' potential fits the model of charge +3 poorly, so its correction is less sure.", "HSE06": 3.83, "HISS": 4.48, "TASK": 3.62, "r²SCAN": 3.15}, {"member": "N", "note": "In HSE06's charge +5 the passivant has left the vacancy's neighbours, and bonds only to O169. The vacancy has itself moved or spread, so that charge's energies and levels include a rearrangement, which the bare defect's may lack. In HSE06's charge +4 the passivant has left the vacancy's neighbours, and bonds only to O169. The vacancy has itself moved or spread, so that charge's energies and levels include a rearrangement, which the bare defect's may lack. With the passivant: In r²SCAN charge +3 lies 0.57 eV lower, by its relaxation alone, once the defect has moved to a site nearby, which isn't counted here. With the passivant: In HSE06 these atoms have left their sites in the clean stack, by up to 2.1 Å: in charge +5 and +4, O168 and O185. The energies and levels of such a charge include that rearrangement. ", "HSE06": 2.49, "HISS": 3.2, "TASK": 1.75, "r²SCAN": 1.77}], "agreement": {"margin": 0.05, "HISS against HSE06": {"on_each_member's_sign": {"agree": 2, "disagree": 0}, "on_each_pair's_order": {"agree": 1, "disagree": 0}, "mean_difference": 0.68, "mean_absolute_difference_as_percent_of_the_mean_size": 21.5, "mean_absolute_difference_in_changes_between_members_as_percent_of_their_mean_size": 4.5}, "TASK against HSE06": {"on_each_member's_sign": {"agree": 2, "disagree": 0}, "on_each_pair's_order": {"agree": 1, "disagree": 0}, "mean_difference": -0.475, "mean_absolute_difference_as_percent_of_the_mean_size": 15.0, "mean_absolute_difference_in_changes_between_members_as_percent_of_their_mean_size": 39.6}, "r²SCAN against HSE06": {"on_each_member's_sign": {"agree": 2, "disagree": 0}, "on_each_pair's_order": {"agree": 1, "disagree": 0}, "mean_difference": -0.7, "mean_absolute_difference_as_percent_of_the_mean_size": 22.2, "mean_absolute_difference_in_changes_between_members_as_percent_of_their_mean_size": 3.0}}}]}